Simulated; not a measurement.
{"formula": "Ca4LaO(BO3)3", "space_group": "Cm", "property": "doping limits", "method": {"name": "r²SCAN supercells of the charged native defects, at one k-point, corrected for their size, and set against HSE06's band edges", "program": "VASP 6.6.1, with our DFT code for the band edges and the permittivity, and pydefect 0.10.1 for the correction", "known_error": "Where two crystals' limits differed by 0.75 eV or more, the one with the lower value had reached the higher measured carrier density in 26 of 26 p-type pairs, mostly against three oxides, and 36 of 47 n-type ones, and in wide gaps the limits can be too hopeful by 0.7 eV or more."}, "notes": ["A limit is the Fermi level at which the first of these native defects costs nothing, and says nothing of whether a dopant dissolves or is shallow.", "The remaining notes are on the crystal's structure and ground state.", "The gap in r²SCAN is typically 20 to 30% too narrow, by our tests."], "caution": "Some of these results are doubtful; see the notes after them.", "values": {"host_band_gap_eV": 6.06, "p_type_limit_above_valence_band_eV": 1.84, "n_type_limit_below_conduction_band_eV": 1.67, "growth_for_these_limits": "the best for each doping", "are_only_lower_bounds": true}, "structure": {"cell": {"a": 8.147, "b": 16.047, "c": 3.628, "beta": 101.4}, "sites": [["Ca", "4b", 0, 0.1144, 0], ["Ca", "4b", 0.1287, 0.3186, 0.3381], ["La", "2a", 0.3532, 0, 0.6652], ["B", "2a", 0.7412, 0, 0.3764], ["B", "4b", 0.3128, 0.1958, 0.7578], ["O", "2a", 0.1734, 0, 0.0818], ["O", "2a", 0.5683, 0, 0.279], ["O", "4b", 0.1601, 0.1687, 0.5588], ["O", "4b", 0.322, 0.2707, 0.9453], ["O", "4b", 0.326, 0.4252, 0.4247], ["O", "4b", 0.4554, 0.1485, 0.7631]], "relaxed_in": "r²SCAN", "starting_structure": "a measured one from the Crystallography Open Database"}, "ground_state": {"method": "r²SCAN", "program": "our DFT code", "energy_above_hull_meV_per_atom": 1, "magnetic_order": "none"}, "notes_on_the_results": {"notes": ["The limits are from vacancies of Ca, La, B and O; the vacancy of a whole BO₃ ion; interstitial Ca, La, B and O; the antisites O on Ca, O on La, O on B, Ca on O, La on O, La on Ca, B on O and Ca on La. Of the sites of O, only three were calculated. Net charges are in brackets, with any spin. With its electrons paired, each is taken at its usual charges, or, if it has none, at growing charges of both signs, up to one that is too great for it, and beyond 4 only as far as its ions' full charges lead. Unpaired electrons are tried where one of those states has a level for them. A listed state needn't be the defect's stable one anywhere in the gap, and at a high charge may include carriers that the host traps beside it. No molecular ion was calculated as an interstitial. The supercell has 72 atoms, and its images lie 9.8 Å apart. There, at one mean-value k-point, away from Γ, VASP relaxed 162 defect structures with PBEsol, and then, with r²SCAN, each defect's best at each charge that it held. A relaxation stops, often at its first step in the second functional, once it is predicted to gain under 4 meV more in the first or 8 meV in the second, and that gain is counted. One that runs out of steps may have up to 50 meV left. The size correction (after Kumagai and Oba) uses a static permittivity of 8.8 to 14.7 by axis.", "Aligned by the mean electrostatic potential, HSE06's valence-band top lies 0.78 eV below r²SCAN's, and its conduction-band bottom 0.33 eV above r²SCAN's, whose gap is 4.95 eV with the supercell's settings. The chemical potentials are bounded by the crystal's competing phases, calculated in our DFT code with r²SCAN at 0 K, and by O₂ at 1000 K and 1 bar, with free energies from CODATA and the NIST-JANAF tables. Any lower form of its own formula is ignored. These energies put the crystal 1 meV per atom above its competing phases of other formulas, which is within the functional's error, so it is taken as level with them, which narrows the chemical potentials' range or fixes them.", "p-type limit: 1.84 eV, counted from the valence-band top into the gap. With the Fermi level there, La on Ca (+) costs nothing. This is with chemical potentials, counted from the elements at 0 K, of −5.37 eV for Ca, −7.56 eV for La, −5.95 eV for B and −1.10 eV for O, in equilibrium with O₂ gas at 1000 K and 1 bar, solid Ca₃(BO₃)₂ from the Materials Project, solid La₂₆O₂₇(BO₃)₈ from the Materials Project and solid Ca₃La₃(BO₃)₅ from the Materials Project.", "In that growth, with the Fermi level at the valence-band top, the formation energies, in the order in which the donors would pin it, are −1.84 eV for La on Ca (+), −1.82 eV for the BO₃ vacancy (3+), −1.15 eV for the O vacancy (2+), −1.51 eV for interstitial B (3+), −0.71 eV for Ca on O (4+), −0.11 eV for interstitial Ca (2+), 0.58 eV for B on O (5+), 0.53 eV for interstitial La (3+), 1.94 eV for La on O (5+), 0.78 eV for the BO₃ vacancy (2+, spin 1/2), 2.15 eV for B on O (4+, spin 1/2), 2.75 eV for Ca on O (3+, spin 1/2), 2.97 eV for B on O (3+), 4.37 eV for La on O (4+, spin 1/2), 2.60 eV for interstitial B (2+, spin 1/2), 1.76 eV for the O vacancy (+, spin 1/2), 6.16 eV for La on O (3+), 4.27 eV for interstitial La (2+, spin 1/2), 5.43 eV for Ca on O (2+), 3.23 eV for O on B (+), 6.95 eV for B on O (2+, spin 1/2), 4.52 eV for interstitial Ca (+, spin 1/2), 9.99 eV for La on O (2+, spin 1/2), 5.42 eV for O on Ca (+, spin 1/2), 5.52 eV for O on La (+), 10.05 eV for Ca on O (+, spin 1/2), 10.07 eV for B on O (+) and 14.40 eV for La on O (+). For a lower form of La on O (+), a lower form of La on O (3+), a lower form of La on O (5+) and a lower form of B on O (5+) there is only a rough estimate from PBEsol, by which each would pin the Fermi level later. La on Ca (+) has 8 O at 2.42 to 2.72 Å and 1 B at 2.85 Å, where Ca had 6 O at 2.33 to 2.56 Å and 1 B at 2.75 Å.", "n-type limit: 1.67 eV, counted from the conduction-band bottom into the gap. With the Fermi level there, Ca on La (−) costs nothing. This is with chemical potentials, counted from the elements at 0 K, of −1.66 eV for Ca, −2.00 eV for La, −0.40 eV for B and −4.80 eV for O, in equilibrium with solid Ca₃(BO₃)₂ from the Materials Project, solid La₂₆O₂₇(BO₃)₈ from the Materials Project, solid Ca₃La₃(BO₃)₅ from the Materials Project and solid LaB₆ from the Materials Project.", "In that growth, with the Fermi level at the conduction-band bottom, the formation energies, in the order in which the acceptors would pin it, are −1.67 eV for Ca on La (−), −1.80 eV for interstitial O (2−), −1.79 eV for the Ca vacancy (2−), −2.13 eV for the B vacancy (3−), −1.69 eV for the La vacancy (3−), 0.59 eV for B on O (3−), 0.98 eV for B on O (2−, spin 1/2), 1.36 eV for the B vacancy (2−, spin 1/2), 3.12 eV for O on B (3−), 3.23 eV for O on La (3−), 2.57 eV for the La vacancy (2−, spin 1/2), 3.48 eV for O on Ca (2−), 5.76 eV for Ca on O (3−, spin 1/2), 7.70 eV for Ca on O (4−, spin 1), 7.93 eV for La on O (4−, spin 1/2), 2.40 eV for interstitial O (−, spin 1/2), 7.73 eV for La on O (3−), 2.71 eV for B on O (−), 2.88 eV for the Ca vacancy (−, spin 1/2), 5.98 eV for Ca on O (2−), 6.48 eV for O on B (2−, spin 1/2), 7.84 eV for La on O (2−, spin 1/2), 6.86 eV for Ca on O (−, spin 1/2), 7.91 eV for O on Ca (−, spin 1/2), 8.16 eV for La on O (−), 9.75 eV for O on B (−) and 11.23 eV for O on La (−). Where a defect costs more at a greater charge, by these energies it never takes that charge with the Fermi level in the gap. For O on Ca (4−), O on La (5−), a lower form of O on B (−), a lower form of O on B (3−), O on B (5−) and a lower form of Ca on O (4−, spin 1) there is only a rough estimate from PBEsol, by which each would pin the Fermi level later. Ca on La (−) has 6 O at 2.31 to 2.45 Å, where La had 6 O at 2.30 to 2.55 Å.", "HSE06 often falls short in a gap this wide. DD-RSH-CAM, a hybrid whose exact exchange follows the crystal's screening in r²SCAN, puts the band edges 8.1 eV apart, by our DFT code and without spin–orbit coupling. In oxides that is often 0.5 eV or more too wide. With its edges in place of HSE06's, the same defects would give a p-type limit of 3.27 eV and an n-type limit of 2.24 eV. In our tests on four oxides and nitrides, published n-type limits lay within about 0.2 eV of DD-RSH-CAM's, and three p-type ones between the two hybrids'.", "O on Ca (2+), O on La (3+), O on La (2+), O on B (3+) and O on B (2+) are left out, since each doesn't hold that charge here, and takes electrons from the valence band or from distant atoms. O on La (2−) is left out, since it gave no energy, so a limit may in truth lie deeper in the gap. Whether a defect holds a charge was tested only in PBEsol or r²SCAN, so a state that is left out might be held with the Fermi level between r²SCAN's band edge and HSE06's. One of the runs for each of La on O (4+, spin 1/2), B on O (5+) and O on Ca (4−) gave no usable energy, so a cheaper form may have been missed. A hole or an electron in a wide orbital that is made of a band's own states is taken to move with that band's edge from r²SCAN to HSE06. The formation energies above include that change, which is 0.78 eV for O on Ca (+, spin 1/2)."]}, "run_times": {"this_property": ["Our DFT code, r²SCAN single point (18 atoms, 48 k-points): 15 s on 4 vCPUs (AMD EPYC).", "Our DFT code, HSE06 single point (18 atoms, 24 k-points): 41 s on 16 vCPUs (AMD EPYC).", "Our DFT code, r²SCAN single point with band energies (18 atoms, 81 k-points, bands at 4 k-points): 18 s on 4 vCPUs (AMD EPYC).", "Our DFT code, r²SCAN DFPT Γ-point phonons, permittivity and Born charges with their ground state (18 atoms, 48 k-points, further k-points of its own for the field's response): 48 s on 16 vCPUs (AMD EPYC).", "pydefect, finite-size charge corrections, 216 runs: 1 to 4 s each on 4 vCPUs, summing to 9.4 min.", "Our DFT code, r²SCAN DFPT permittivity and Born charges with their ground state (18 atoms, 48 k-points, further k-points of its own for the field's response): 12 s on 16 vCPUs (AMD EPYC).", "Our DFT code, RPA@r²SCAN dielectric matrix at one q-point with its ground state (18 atoms, 3 k-points, 970 empty bands, 150 eV screening cutoff): 27 s on 16 vCPUs (AMD EPYC).", "Our DFT code, DD-RSH-CAM single point (18 atoms, 24 k-points): 61 s on 16 vCPUs (AMD EPYC).", "Its runs, timed or not, include those on the perfect crystal, and any on an element, but not those behind its hull of competing phases."]}}